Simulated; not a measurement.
{"formula": "CaAu12", "space_group": "I4/mmm", "property": "optical response and colour of a metal", "method": {"name": "r²SCAN", "program": "dft", "known_error": "In our tests on 21 metals, its reflectance near 633 nm missed the measured one by 4 percentage points in the median, but by 19 to 28 in copper, TiN and AuAl₂, and in an earlier test by 38 in VN."}, "notes": ["The spectrum is that of independent particles, without local fields or spin–orbit coupling. The free electrons' damping isn't calculated, but taken as 0.1 eV. The transitions between bands are smeared by 0.1 eV, and their lifetimes, which would smooth peaks and dips, are left out.", "A reflectance is a flat surface's at normal incidence, and the colour is that of its mirror reflection in daylight. They and ε are means over polarisations. The film is free-standing and has that mean ε, and the sunlight is AM1.5G. The sphere is far smaller than the wavelength, and a value for a range is a mean over photon energy.", "r²SCAN puts the filled d bands of Au too high, so any transitions from them begin too low, in a true metal by some tenths of an eV.", "The lowest plasmon is taken as the first energy at which ε₁ rises through zero with an ε₂ under 2, or under 5 if that zero is sharp."], "structure": {"cell": {"a": 9.345, "c": 5.716}, "sites": [["Ca", "2a", 0, 0, 0], ["Au", "8f", 0.25, 0.25, 0.25], ["Au", "8i", 0.3449, 0, 0], ["Au", "8j", 0.2837, 0.5, 0]], "relaxed_in": "r²SCAN", "starting_structure": "a calculated one from the Alexandria database"}, "values": {"unscreened_plasma_energy_of_free_electrons_eV": 5.55, "least_unscreened_plasma_energy_over_polarisations_eV": 5.1, "polarisation_of_plasmon_and_onset": "across c", "lowest_plasmon_eV": null, "interband_onset_eV": null, "reflectance_percent": {"450 nm": 45, "550 nm": 60, "633 nm": 74, "650 nm": 75}, "permittivity_at_633_nm": {"ε1": -11, "ε2": 8.7}, "interband_ε2": {"0.5 eV": 105, "0.75 eV": 47, "1 eV": 31, "1.25 eV": 25, "1.5 eV": 17, "2 eV": 8.1, "3 eV": 8.7, "5 eV": 5.3}, "plasmonic_quality_−ε1/ε2_at_633_nm": 1.3, "colour_CIELAB": {"L*": 82, "a*": 6, "b*": 15, "C*": 16}, "sunlight_absorbed_by_an_opaque_piece_percent": 29, "daylight_through_a_10_nm_film_percent": 43, "width_of_hyperbolic_range_eV": 0.0, "absorption_of_a_small_sphere_in_water_um2_per_um3": {"400 to 700 nm": 27, "700 to 1350 nm": 3.5}, "mean_interband_ε2_from_800_to_2500_nm": 37}, "ground_state": {"method": "r²SCAN", "program": "dft", "energy_above_hull_meV_per_atom": 30, "magnetic_order": "none"}, "notes_on_the_results": {"notes": ["The free electrons' plasma energy is 5.55 eV (5.8 across c and 5.1 along c). The plasmon is given for light polarised across c, where the crystal conducts best. That polarisation's ε₁ first rises through zero at 6.11 eV, but with an ε₂ of 3.2 that is too damped to count as a plasmon. With such a loss a zero counts only if its width is under a fifth of its energy, and this one's width is 4.27 eV. That polarisation has no plasmon up to 23 eV.", "For light polarised across c, the ε₂ of the transitions between bands is already over 1 at 0.3 eV, the lowest energy that is looked at, so no onset is given.", "At 633 nm, by axis, ε is −12 + 6.3i across c and −9.1 + 14i along c. Depending on the polarisation, it reflects 79% across c and 64% along c, a contrast of 15 points.", "The absorption of a small sphere of it in water has no strong, clear peak between 0.5 and 5 eV, but rises to 90 μm² per μm³ by 5 eV. The sphere's plasmon needs ε₁ near −3.5 and a small ε₂.", "From 6.12 eV to 6.47 eV, ε₁ is negative for one polarisation and positive for another. But to count as hyperbolic it has to be larger in size than ε₂ in both, and no such range is 0.05 eV wide. Within that stretch it comes nearest at 6.35 eV, where ε is 0.29 + 3.2i across c and −0.26 + 2.7i along c."]}, "run_times": {"this_property": ["r²SCAN single point with independent-particle optics (13 atoms, 256 k-points, 128-point k-mesh for the optics, 199 bands, k·p interpolation between the k-points): 3.4 min on 4 vCPUs (Intel Xeon)."]}}